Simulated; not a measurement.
{"formula": "C12H10ClFN2O2", "space_group": "P-1", "property": "band gap under pressure", "method": {"name": "r²SCAN+rVV10, from cells of slightly less and more volume with the shape and atoms relaxed, at 0 K", "program": "dft", "known_error": "In our tests of r²SCAN on nine mostly stiff crystals without moments, the gap's dE/d ln V was on average 1.0 eV from the measured one and its dE/dP 7 meV per GPa, though a soft crystal's error per GPa can be many times that."}, "notes": ["Its molecules, chains or layers are only weakly bound to one another, so the modulus, and any slope per GPa, is rough.", "The remaining notes are on the crystal's structure and ground state.", "In a crystal of molecules, the gap in r²SCAN+rVV10 was typically 35 to 45% narrower than by G₀W₀ in our tests."], "caution": "Some of these results are doubtful; see the notes after them.", "structure": {"cell": {"a": 6.659, "b": 7.843, "c": 11.68, "alpha": 83.31, "beta": 83.21, "gamma": 68.18}, "sites": [["C", "2i", -0.001, 0.2333, 0.4791], ["C", "2i", 0.0048, 0.3589, 0.3862], ["C", "2i", 0.1742, 0.1635, 0.5457], ["C", "2i", 0.1844, 0.4126, 0.3607], ["C", "2i", 0.2429, 0.7346, 0.9095], ["C", "2i", 0.2486, 0.9104, 0.8968], ["C", "2i", 0.2549, 0.6448, 0.0193], ["C", "2i", 0.2741, 0.9106, 0.0897], ["C", "2i", 0.2758, 0.731, 0.1128], ["C", "2i", 0.3153, 0.6258, 0.2283], ["C", "2i", 0.3529, 0.215, 0.5239], ["C", "2i", 0.3589, 0.3402, 0.4304], ["H", "2i", 0.0425, 0.575, 0.2169], ["H", "2i", 0.1326, 0.5813, 0.666], ["H", "2i", 0.1396, 0.8083, 0.4993], ["H", "2i", 0.2215, 0.236, 0.9152], ["H", "2i", 0.228, 0.6695, 0.836], ["H", "2i", 0.2406, 0.9869, 0.813], ["H", "2i", 0.2502, 0.5072, 0.0321], ["H", "2i", 0.3218, 0.3365, 0.8123], ["H", "2i", 0.4837, 0.1605, 0.5806], ["H", "2i", 0.4954, 0.3847, 0.4128], ["O", "2i", 0.1896, 0.3482, 0.8627], ["O", "2i", 0.4711, 0.6163, 0.2804], ["N", "2i", 0.1766, 0.5383, 0.2639], ["N", "2i", 0.2602, 0.9985, 0.9858], ["Cl", "2i", 0.275, 0.0371, 0.202], ["F", "2i", 0.1689, 0.0403, 0.6365]], "relaxed_in": "r²SCAN+rVV10", "starting_structure": "a measured one from the Crystallography Open Database"}, "values": {"gap_slope_with_pressure_meV_per_GPa": -32.8, "gap_slope_with_log_volume_eV": 0.37, "least_direct_gap_slope_with_log_volume_eV": 0.82, "hydrostatic_bulk_modulus_GPa": 11.3}, "ground_state": {"method": "r²SCAN+rVV10", "program": "dft", "energy_above_hull_meV_per_atom": 279, "band_gap_eV": 3.03, "magnetic_order": "none"}, "notes_on_the_results": {"notes": ["With 2% less and more volume (steps of 0.02 in ln V), and the shape and atoms relaxed, the pressure changes by +0.25 and −0.21 GPa, which is a bulk modulus of 11.3 GPa. Each 1% of volume changes a by 0.37%, b by 0.17% and c by 0.30%, and the angles too.", "The r²SCAN+rVV10 gap changes by −7 meV when squeezed and by +8 meV when stretched, so dE/d ln V is 0.37 eV and dE/dP is −32.8 meV per GPa.", "The least direct gap changes by −20 meV when squeezed and by +13 meV when stretched, so its dE/d ln V is 0.82 eV and its dE/dP is −72.2 meV per GPa.", "A slope of under 1 eV in the volume is within the method's error, so even its sign is unsure.", "The remaining notes are on the crystal's structure and ground state.", "Its volume ends 6% smaller than in the measured structure from which it began. The calculation leaves out thermal and zero-point expansion."]}, "run_times": {"this_property": ["r²SCAN+rVV10 relaxation in a fixed cell, 11 runs (56 atoms, 80 k-points): from 44 s (1 step) to 2.4 min (10 steps) on 16 vCPUs, summing to 19 min.", "r²SCAN+rVV10 single point with band energies, 3 runs (56 atoms, 18 k-points, bands at 61 k-points): 19 to 25 s each on 16 vCPUs (Intel Xeon), summing to 68 s.", "Together these used 5.3 vCPU-hours."]}}